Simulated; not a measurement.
{"formula": "IrSbTe", "space_group": "P2_13", "property": "point defect", "of": {"defect": "Ir vacancy"}, "method": {"name": "r²SCAN supercell at one k-point, searched from several starting structures in PBEsol, corrected for its size, and set against HSE06's band edges", "program": "VASP 6.6.1, with our DFT code for the band edges and the permittivity, and pydefect 0.10.1 for the correction", "known_error": "This sort of defect wasn't checked systematically, but donors' levels deeper than 0.1 eV were 0.4 eV from measured ones on average, and anion vacancies' 0.6 eV; formation energies were 0.5 eV off for Schottky and Frenkel pairs, nearly all in halides, and a like calculation of neutral oxygen vacancies was 0.8 eV off."}, "caution": "Some of these results are doubtful; see the notes after them.", "values": {"host_band_gap_eV": 1.26, "stable_charges": null, "transition_levels": [{"charges": "0/-1", "above_valence_band_eV": 0.73, "below_conduction_band_eV": 0.53}, {"charges": "-1/-2", "above_valence_band_eV": 0.83, "below_conduction_band_eV": 0.43}], "formation_energy_with_fermi_level_at_valence_band_top_eV": {"0": 2.35, "-1": 3.08, "-2": 3.92}, "formation_energy_with_fermi_level_in_mid_gap_eV": 2.35, "growth_for_these_energies": {"favours_the_defect": "most", "chemical_potentials_from_elements_at_0_K_eV": {"Ir": -1.18}, "in_equilibrium_with": ["solid IrSb₃ from the Materials Project", "solid Sb₂Te₃ from the Materials Project"]}, "opposite_growth": {"chemical_potentials_from_elements_at_0_K_eV": {"Ir": 0.0}, "in_equilibrium_with": ["elemental Ir"], "adds_to_formation_energy_eV": 1.18}, "unpaired_electrons": {"0": 1, "-1": 0, "-2": 1}, "capture_of_a_carrier": {"charge_before": -1, "captures": "hole", "zero_phonon_line_eV": 0.73, "relaxation_energy_eV": 0.08, "mean_phonon_energy_meV": null, "huang_rhys_factor": null, "classical_barrier_to_nonradiative_capture_eV": null, "emission_peak_if_radiative_eV": 0.65, "emission_width_at_300_K_eV": 0.15}}, "structure": {"cell": {"a": 6.448}, "sites": [["Ir", "4a", 0.0021, 0.0021, 0.0021], ["Sb", "4a", 0.6268, 0.6268, 0.6268], ["Te", "4a", 0.3749, 0.3749, 0.3749]], "relaxed_in": "r²SCAN", "starting_structure": "a calculated one from the Materials Project"}, "ground_state": {"method": "r²SCAN", "program": "our DFT code", "energy_above_hull_meV_per_atom": 0, "magnetic_order": "none"}, "notes_on_the_results": {"notes": ["Charges from +3 to −3 were calculated, in a supercell of 48 atoms whose images lie 11.2 Å apart. There, at one mean-value k-point, away from Γ, VASP relaxed 22 defect structures with PBEsol, and then, with r²SCAN, the best at each charge that the defect held. A relaxation stops, often at its first step in the second functional, once it is predicted to gain under 4 meV more in the first or 8 meV in the second, and that gain is counted. One that runs out of steps may have up to 50 meV left. The size correction (after Kumagai and Oba) uses a static permittivity of 23.", "Aligned by the mean electrostatic potential, HSE06's valence-band top lies 0.24 eV below r²SCAN's, and its conduction-band bottom 0.09 eV above r²SCAN's, whose gap is 0.93 eV with the supercell's settings. These values leave out spin–orbit coupling, which narrows the ground state's gap by 0.03 eV. Unless it is said below, a deep level stays put while those edges move, so its depth changes by that edge's shift.", "It isn't clear whether one of its orbitals shifts with a band edge from r²SCAN to HSE06, which leaves its donor level (between 0.86 and 1.26 eV below the conduction-band bottom) unsettled.", "At a charge of 0, with one unpaired electron and 55% of the atoms' spin on three Sb and two Ir, its 3 nearest Sb (at first 2.66 Å away) move about 0.05 Å outwards, and its 3 nearest Te (at first 2.69 Å away) move by under 0.05 Å on average. At a charge of −1, its 3 nearest Sb (at first 2.66 Å away) move by under 0.05 Å on average, and its 3 nearest Te (at first 2.69 Å away) move by under 0.05 Å on average. At a charge of −2, with one unpaired electron and 39% of the atoms' spin on two Sb and two Ir, its 3 nearest Sb (at first 2.66 Å away) move about 0.05 Å inwards, and its 3 nearest Te (at first 2.69 Å away) move by under 0.05 Å on average.", "At a charge of −1 the defect can capture a hole from the valence-band top, which frees 0.73 eV. The atoms then move, by 1.5 amu^½ Å in mass-weighted distance, and give 0.08 eV to phonons, so the emission peaks at 0.65 eV. They relax too little within the cell for the phonons' energy to be told from noise, but by a classical estimate the band is 0.15 eV wide at half its height at 300 K. As it came, that energy is 16 meV, for a Huang–Rhys factor of 4.9, which is only for information. The two states' parabolas cross 1.4 eV up, which is the classical barrier to capture without light. Any error in HSE06's gap passes into these energies. With so little relaxation the barrier can't be told from noise either. In our tests in GaN, this method's emission peaks were 0.15 to 0.9 eV too low.", "These further numbers aren't settled. States at a charge of +3 and −3 aren't counted, since a carrier is too loosely held for this method to be trusted on its energy. If they are counted, then by r²SCAN's own states, at +3, +2, +1, 0, −1, −2 and −3, (+3/0) lies 0.15 eV above the valence-band top, and (−2/−3) lies 0.04 eV below the conduction-band bottom. A carrier in a wide orbital is counted from its band edge there, and moves with it from r²SCAN to HSE06. The energy of so spread an electron depends on the cell. At its one k-point, the perfect crystal's lowest empty level lies 0.19 eV above the conduction-band bottom. The energy of so spread a hole depends on the cell. At its one k-point, the perfect crystal's highest filled level lies 0.20 eV below the valence-band top.", "A separate search, for the crystal's doping limits, found this defect lower, with a formation energy at the valence-band top of 1.91 eV at a charge of +3 and 2.09 eV at +2. So which charges are stable isn't settled, nor is any level or energy that this undercuts. Two or more of the vacancy's holes can bond the anions around it in many ways, and the search began from few of those. In our tests on cations' vacancies a wider one lowered some states by over 1 eV, and changed the stable charges of 25 of 38, mostly by adding a positive one low in the gap. So at the charges that hold that many holes the energy may be too high, and a stable charge or a level may be missing or wrong. The charge +1 would be stable if its energy weren't taken to move with the valence-band top from r²SCAN to HSE06. In our runs HSE06 gave about two thirds of such defects a positive charge, so any level near that band may be wrong, and +1 may be stable.", "These numbers aren't settled, and are only for information. The charges that came out stable are 0, −1 and −2. With the Fermi level at the valence-band top, the formation energy came out at 2.43 eV at a charge of +1.", "The charge −1 is stable by only 0.05 eV, which is within this method's error, so it may not be stable at all.", "Another form of this crystal is 4 meV per atom lower, so this one may be unstable to a distortion that this supercell can't hold.", "The remaining notes are on the crystal's structure and ground state.", "Without spin–orbit coupling, a narrow gap in r²SCAN of a compound of Sb, Te, Hg or Tl can be too wide as well as too narrow."]}, "run_times": {"this_property": ["Our DFT code, r²SCAN single point (12 atoms, 32 k-points): 9 s on 4 vCPUs (AMD EPYC).", "Our DFT code, HSE06 single point with band energies (12 atoms, 54 k-points, bands at 3 k-points): 92 s on 16 vCPUs (AMD EPYC).", "Our DFT code, r²SCAN single point with band energies (12 atoms, 5×5×5 k-mesh, bands at 4 k-points): 13 s on 4 vCPUs (AMD EPYC).", "Our DFT code, r²SCAN DFPT Γ-point phonons, permittivity and Born charges with their ground state (12 atoms, 5×5×5 k-mesh, further k-points of its own for the field's response): 53 s on 16 vCPUs (AMD EPYC).", "pydefect, finite-size charge corrections, 26 runs: 2 to 3 s each on 4 vCPUs, summing to 68 s.", "Its runs, timed or not, include those on the perfect crystal, and any on an element, but not those behind its hull of competing phases."]}}